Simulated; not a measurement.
{"formula": "Ba2LaNbO6", "space_group": "C2/m", "property": "doping limits", "method": {"name": "r²SCAN supercells of the charged native defects, at one k-point, corrected for their size, and set against HSE06's band edges", "program": "VASP 6.6.1, with our DFT code for the band edges and the permittivity, and pydefect 0.10.1 for the correction", "known_error": "Where two crystals' limits differed by 0.75 eV or more, the one with the lower value had reached the higher measured carrier density in 26 of 26 p-type pairs, mostly against three oxides, and 36 of 47 n-type ones, and in wide gaps the limits can be too hopeful by 0.7 eV or more."}, "notes": ["The limits are from vacancies of Ba, La, Nb and O; interstitial Ba, La, Nb and O; the antisites O on Ba, O on La, O on Nb, Ba on O, La on O, La on Ba, Nb on O, Nb on Ba, Nb on La, Ba on La and La on Nb. Net charges are in brackets, with any spin. With its electrons paired, each is taken at its usual charges, or, if it has none, at growing charges of both signs, up to one that is too great for it, and beyond 4 only as far as its ions' full charges lead. Unpaired electrons are tried where one of those states has a level for them. A listed state needn't be the defect's stable one anywhere in the gap, and at a high charge may include carriers that the host traps beside it. The supercell has 60 atoms, and its images lie 10.5 Å apart. There, at one mean-value k-point, away from Γ, VASP relaxed 116 defect structures with PBEsol, and then, with r²SCAN, each defect's best at each charge that it held. A relaxation stops, often at its first step in the second functional, once it is predicted to gain under 4 meV more in the first or 8 meV in the second, and that gain is counted. One that runs out of steps may have up to 50 meV left. The size correction (after Kumagai and Oba) uses a static permittivity of 35 to 61 by axis.", "A limit is the Fermi level at which the first of these native defects costs nothing, and says nothing of whether a dopant dissolves or is shallow.", "Aligned by the mean electrostatic potential, HSE06's valence-band top lies 0.72 eV below r²SCAN's, and its conduction-band bottom 0.29 eV above r²SCAN's, whose gap is 3.58 eV with the supercell's settings. HSE06 can make a gap this wide too narrow, and both limits too hopeful. In our tests the limits were up to 0.7 eV too hopeful in main-group oxides and nitrides, and the gaps fell shortest in salts, while those of titanates and a tantalate were about right. The chemical potentials are bounded by the crystal's competing phases, calculated in our DFT code with r²SCAN at 0 K, and by O₂ at 1000 K and 1 bar, with free energies from CODATA and the NIST-JANAF tables. Any lower form of its own formula is ignored.", "The remaining notes are on the crystal's structure and ground state.", "In a wide-gap oxide of Ti, V, Nb, Ta, Mo or W, the gap in r²SCAN is typically 0 to 15% below the measured edge of absorption, by our tests."], "structure": {"cell": {"a": 10.529, "b": 6.092, "c": 6.171, "beta": 125.13}, "sites": [["Ba", "4i", 0.2478, 0, 0.7407], ["La", "2a", 0, 0, 0], ["Nb", "2d", 0, 0.5, 0.5], ["O", "4i", 0.2738, 0, 0.2012], ["O", "8j", 0.0402, 0.2687, 0.3152]], "relaxed_in": "r²SCAN", "starting_structure": "a measured one from the Crystallography Open Database"}, "values": {"host_band_gap_eV": 4.58, "n_type_limit_below_conduction_band_eV": null, "growth_for_these_limits": "the best for each doping"}, "ground_state": {"method": "r²SCAN", "program": "our DFT code", "energy_above_hull_meV_per_atom": 0, "magnetic_order": "none"}, "notes_on_the_results": {"notes": ["p-type limit: 1.60 eV, counted from the valence-band top into the gap. With the Fermi level there, Nb on La (2+) costs nothing. This is in the growth that favours p-type doping most, with chemical potentials, counted from the elements at 0 K, of −4.45 eV for Ba, −7.59 eV for La, −9.87 eV for Nb and −1.10 eV for O, in equilibrium with O₂ gas at 1000 K and 1 bar, solid BaLa₂O₄ from the Materials Project and solid Ba₆Nb₂O₁₁ (structure by analogy). The limit depends on how stable solid Ba₆Nb₂O₁₁ really is, for which only a predicted structure was used.", "In that growth, with the Fermi level at the valence-band top, the formation energies, in the order in which the donors would pin it, are −3.20 eV for Nb on La (2+), −4.27 eV for Nb on La (3+, spin 1/2), −2.60 eV for the O vacancy (2+), −1.15 eV for La on Ba (+), −1.40 eV for Nb on Ba (3+), −0.67 eV for Ba on O (4+), −0.71 eV for interstitial Nb (5+), −0.41 eV for interstitial La (4+, spin 1/2), 0.55 eV for interstitial La (3+), 1.81 eV for interstitial Nb (4+, spin 1/2), 2.28 eV for interstitial Ba (3+, spin 1/2), 3.16 eV for Ba on O (3+, spin 1/2), 2.33 eV for Nb on Ba (2+, spin 1/2), 2.36 eV for interstitial Ba (2+), 4.31 eV for interstitial La (2+, spin 1/2), 4.76 eV for O on Nb (2+, spin 1/2), 7.91 eV for O on Nb (3+), 7.29 eV for Ba on O (2+), 3.66 eV for O on Ba (+, spin 1/2), 3.84 eV for O on La (+), 9.80 eV for La on O (2+, spin 1/2), 5.75 eV for O on Nb (+, spin 1), 6.40 eV for interstitial Ba (+, spin 1/2) and 13.85 eV for La on O (+). Where a defect costs more at a greater charge, by these energies it never takes that charge with the Fermi level in the gap. For a lower form of interstitial Ba (2+), a lower form of interstitial La (3+), O on La (3+), a lower form of Ba on O (4+), La on O (3+), La on O (5+), Nb on O (+), Nb on O (3+), Nb on O (5+) and Nb on O (7+) there is only a rough estimate from PBEsol, by which each would pin the Fermi level later. Nb on La (2+) has 6 O at 2.03 to 2.07 Å, where La had 6 O at 2.39 Å.", "n-type limit: not settled, since the whole cell rearranged around O on La (5−), which might pin first. The structures that did settle put it at 0.00 eV or more, counted from the conduction-band bottom into the gap. With the Fermi level at that value, the La vacancy (3−) and La on Nb (2−) cost nothing. This is with chemical potentials, counted from the elements at 0 K, of −0.54 eV for Ba, −1.71 eV for La, 0.00 eV for Nb and −5.03 eV for O, in equilibrium with elemental Nb and solid Ba₆Nb₂O₁₁ (structure by analogy).", "In that growth, with the Fermi level at the conduction-band bottom, the formation energies, in the order in which the acceptors would pin it, are −0.01 eV for the La vacancy (3−), −0.01 eV for La on Nb (2−), 0.41 eV for the Ba vacancy (2−), 0.35 eV for Ba on La (−), 1.41 eV for O on Ba (4−), 2.92 eV for the Nb vacancy (5−), 1.19 eV for interstitial O (2−), 3.90 eV for O on Ba (3−, spin 1/2), 5.55 eV for the Nb vacancy (4−, spin 1/2), 5.94 eV for O on La (3−), 6.40 eV for Nb on O (3−), 4.56 eV for the La vacancy (2−, spin 1/2), 5.62 eV for O on Ba (2−), 6.25 eV for Nb on O (2−, spin 1/2), 3.24 eV for La on Nb (−, spin 1/2), 3.54 eV for interstitial O (−, spin 1/2), 8.49 eV for O on La (2−, spin 1/2), 12.86 eV for O on Nb (3−), 6.60 eV for Nb on O (−), 15.13 eV for O on Nb (2−, spin 1/2), 7.96 eV for La on O (−), 11.60 eV for O on La (−) and 17.87 eV for O on Nb (−, spin 1). Where a defect costs more at a greater charge, by these energies it never takes that charge with the Fermi level in the gap. For O on Nb (5−), O on Nb (7−), a lower form of La on O (−), La on O (3−) and a lower form of Nb on O (−) there is only a rough estimate from PBEsol, by which each would pin the Fermi level later. Around the La vacancy (3−), its 6 nearest O (at first 2.39 Å away) move about 0.1 Å outwards.", "O on Ba (2+) is left out, since it doesn't hold that charge here, and takes electrons from the valence band or from distant atoms. Ba on O (2−) and Ba on O (−) are left out, since each doesn't hold that charge here, and gives electrons to the conduction band or to distant atoms. Whether a defect holds a charge was tested only in PBEsol or r²SCAN, so a state that is left out might be held with the Fermi level between r²SCAN's band edge and HSE06's. A hole or an electron in a wide orbital that is made of a band's own states is taken to move with that band's edge from r²SCAN to HSE06. The formation energies above include that change, which is 0.72 eV for interstitial Ba (3+, spin 1/2), 2.86 eV for O on Nb (3+) and 0.72 eV for the La vacancy (2−, spin 1/2)."]}, "run_times": {"this_property": ["Our DFT code, r²SCAN single point (10 atoms, 60 k-points): 10 s on 4 vCPUs (Intel Xeon).", "Our DFT code, HSE06 single point with band energies (10 atoms, 3×3×3 k-mesh, bands at 6 k-points): 24 s on 16 vCPUs (AMD EPYC).", "Our DFT code, r²SCAN single point with band energies (10 atoms, 5×5×5 k-mesh, bands at 4 k-points): 19 s on 4 vCPUs (Intel Xeon).", "Our DFT code, r²SCAN DFPT Γ-point phonons, permittivity and Born charges with their ground state (10 atoms, 60 k-points, further k-points of its own for the field's response): 18 s on 16 vCPUs (AMD EPYC).", "pydefect, finite-size charge corrections, 166 runs: 1 to 3 s each on 4 vCPUs, summing to 6.1 min.", "Its runs, timed or not, include those on the perfect crystal, and any on an element, but not those behind its hull of competing phases."]}}